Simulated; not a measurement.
{"formula": "LiI", "space_group": "Fm-3m", "property": "the bulk modulus, at the volume where the RPA's energy is least", "method": {"name": "the RPA on the bulk modulus, starting from the crystal as relaxed in r²SCAN+rVV10", "program": "VASP 6.6.1; our DFT code", "by_quantity": ["bulk modulus: RPA"], "in_general": "Exact exchange plus correlation in the random-phase approximation (RPA), on r²SCAN's orbitals, at five volumes, without vibrations. The ground state's own method gives the curve's shape. Against measurements listed by Goldzak et al. (2022) and Levämäki et al. (2014), it missed on average by 2% for seven simple insulators, 4% for ten nonmagnetic transition metals and 7% for five soft metals. r²SCAN missed by 3, 8 and 6%. VASP gives the exchange and correlation energies, or our DFT code for a soft metal, and in a check the other repeats them. Our own scripts choose the cells, combine and extrapolate the runs, and fit the curve.", "caveats": ["The error is judged from the energies' scatter and their changes with the settings, and from the error of the volume, on which a modulus depends steeply. It leaves out the RPA's own error."]}, "notes": ["VASP calculated the energy by the RPA, with exact exchange, on r²SCAN's orbitals, at 21.71, 24.00, 26.52, 29.31 and 32.39 Å³ per atom.", "The error is judged from the energies' scatter and their changes with the settings, and from the error of the volume, on which a modulus depends steeply. It leaves out the RPA's own error. The calculations went as far as 125 k-points."], "values": {"bulk_modulus_by_the_RPA_in_GPa": 22}, "structure": {"cell": {"a": 5.964}, "sites": [["Li", "4a", 0, 0, 0], ["I", "4b", 0.5, 0.5, 0.5]], "relaxed_in": "r²SCAN+rVV10", "starting_structure": "a measured one from the Crystallography Open Database"}, "notes_on_the_results": {"notes": ["Bulk modulus by the RPA: 22 ± 2 GPa, at zero pressure and without vibrations. That is at 26.17 Å³ per atom, where its energy is least.", "From the same cells r²SCAN+rVV10 gives 23 GPa, at its own 26.52 Å³ per atom, and 24 at the RPA's volume. The two methods' own moduli differ by no more than the error, so this doesn't settle which is the larger.", "At those volumes the RPA's energy lies 73, 15, 0, 21 and 70 meV per atom above the lowest of them, and r²SCAN+rVV10's figures are 89, 20, 0, 17 and 64.", "r²SCAN+rVV10's curve is scaled and tilted to fit the RPA's energies, which scatter about it by 0.2 meV per atom. The symmetry is kept, so nothing here tests whether the crystal is stable."], "on_the_method": {"uncertainty_of_the_calculation": {"bulk modulus": "1.3 GPa"}}}, "run_times": {"this_calculation": ["Our DFT code, r²SCAN+rVV10 relaxation in a fixed cell, 5 runs (2 atoms, 9×9×9 k-mesh, 1 step): 2 to 4 s each on 4 vCPUs, summing to 16 s."]}}